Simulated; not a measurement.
{"formula": "NiFe5O8", "space_group": "R-3m", "property": "surface energy and work function", "of": {"face": "(1 0 -1 1)", "termination": "half a plane of Fe, with Fe at 0.60 Å and 4 O at 1.23 Å beneath it as cut"}, "method": {"name": "r²SCAN on a slab", "program": "dft", "known_error": "In our r²SCAN tests on four faces of Fe and Ni, work functions were 0.25 to 1.0 eV too low, and Fe's mean surface energy matched measurement; other magnets' are untested."}, "notes": ["The slab was started in the crystal's magnetic order, and no other was tried at the face.", "The surface stress is rough: in our test on one face of a metal, it went from 0.8 to 1.9 N/m with the mesh and the thickness.", "The moments are sizes, for each element's outermost atoms, however deep those lie. Each is within a sphere whose radius is about 0.4 of its atom's shortest bond, so a change in that bond at the face changes the value by that alone.", "The cut leaves half of one plane on each side, and a face that ends in a whole plane can have very different values.", "The cut breaks 16.6 Fe–O (1.88 to 2.05 Å) bonds per nm², for the two new faces together.", "In r²SCAN+U (U = 2.4 eV on Ni and 2.5 eV on Fe) the crystal has a gap of 0.44 eV. Here it's relaxed and cut without the U, which our slabs keep only for closed shells, or for magnets with a clear gap. The slab's d or f electrons may still have settled in other orbitals than the crystal's, which isn't checked directly.", "The slab's atoms weren't shaken in DFT, so any distortion that orders the orbitals at the face may have been missed. In our tests with a U on six faces whose ions have a choice of orbitals, shaking lowered two surface energies, by 12 and 23%.", "The slab is bare and stoichiometric. A learned potential (PET-OMat) chose its cut and starting positions, from which r²SCAN relaxed it, with its middle held. A reconstruction may have been missed, and no other thickness was tried.", "The remaining notes are on the crystal's structure and ground state.", "Without a U, r²SCAN can turn an insulating oxide or halide with moments into a metal.", "r²SCAN can give a metal moments that are too large, or that the real one lacks, and can choose the wrong order."], "caution": "Some of these results are doubtful; see the notes after them.", "structure": {"cell": {"a": 5.878, "c": 14.498}, "sites": [["Ni", "3a", 0, 0, 0], ["Fe", "6c", 0, 0, 0.3756], ["Fe", "9d", 0.5, 0, 0.5], ["O", "6c", 0, 0, 0.2462], ["O", "18h", 0.1599, 0.8401, 0.0864]], "relaxed_in": "r²SCAN", "starting_structure": "a calculated one from the Materials Project", "slab": {"atoms": 84, "thickness_A": 14.4, "surface_cell": {"a": 5.91, "b": 10.2, "gamma": 89.7}}}, "values": {"surface_energy_J_per_m2": 1.64, "work_function_eV": 4.15, "tensile_surface_stress_averaged_over_directions_N_per_m": -2.0, "outer_atoms_move_out_from_slab_middle_A": {"Fe": -0.27}, "moment_within_spheres_of_topmost_atoms_μB": {"Fe": 3.11, "Ni": 1.58}, "their_moment_within_spheres_in_the_crystal_μB": {"Fe": 3.68, "Ni": 1.57}}, "ground_state": {"method": "r²SCAN", "program": "dft", "energy_above_hull_meV_per_atom": 0, "magnetic_order": "ferrimagnetic"}, "notes_on_the_results": {"notes": ["Those differ slightly, which adds to the error of any difference between the runs, and can by itself fail a check.", "Another cut of this face gives 1.62 J/m², as the mean of its two sides.", "The remaining notes are on the crystal's structure and ground state.", "The ground state's Fermi level lies about 0.3 eV above a gap of about 0.7 eV, with 1 electron between them for every 14 atoms."]}, "run_times": {"this_property": ["The learned potential PET-OMat, first guess at the structure, which DFT may not use (14 atoms): 10 s on 4 vCPUs (AMD EPYC).", "The learned potential PET-OMat, screening and relaxations of candidate slabs, 4 runs: from 2.0 min (at most 96 atoms, 1 face) to 4.5 min (at most 96 atoms, 12 faces) on 16 vCPUs, summing to 12 min.", "r²SCAN relaxation in a fixed cell, 5 runs (spin-polarised, cell with vacuum): from 2.5 min (42 atoms, 49 k-points, 6 steps) to 24 min (84 atoms, 25 k-points, 17 steps) on 16 vCPUs (AMD EPYC), summing to 40 min.", "r²SCAN single point, 11 runs (spin-polarised): from 81 s (14 atoms, 1,400 k-points) to 9.2 min (28 atoms, 784 k-points) on 16 vCPUs (AMD EPYC), summing to 57 min.", "r²SCAN relaxation in a fixed cell (42 atoms, 49 k-points, spin-polarised, cell with vacuum, 6 steps): 10 min on 16 vCPUs (AMD EPYC).", "r²SCAN single point (42 atoms, 100 k-points, spin-polarised, cell with vacuum): 3.8 min on 16 vCPUs (AMD EPYC).", "Together these used 33 vCPU-hours.", "These runs were for 6 cuts of its faces together."]}}